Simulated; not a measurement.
{"formula": "Na2Th(PO4)2", "space_group": "C2/c", "property": "spin–orbit splittings at the band edges", "method": {"name": "r²SCAN with spin–orbit coupling", "program": "dft", "known_error": "In our tests on 11 semiconductors with no atom heavier than tellurium, r²SCAN's split-off energies were typically 5% under the measured ones (in Carrier and Wei, arXiv:cond-mat/0403409), while its gaps are usually too narrow, and its spin splittings have had only one test against measurement (Sakano et al., arXiv:1205.3005)."}, "notes": ["The bands, and so the gap, were made self-consistent with spin–orbit coupling, with no atom moved.", "The crystal has an inversion, which with time reversal keeps every level twofold, so no band's spins are split.", "Coordinates of k are in the reciprocal axes of the conventional cell.", "The remaining notes are on the crystal's structure and ground state.", "The gap in r²SCAN is typically 20 to 30% too narrow, by our tests.", "With spin–orbit coupling a gap in r²SCAN is usually too narrow, so it needn't be nearer the real one than the gap without."], "caution": "The crystal's structure or ground state is in some doubt; see the notes after the results.", "values": {"r²SCAN_gap_without_the_coupling_eV": 5.62, "r²SCAN_gap_with_the_coupling_eV": 5.51, "valence_top_at": "Γ", "conduction_bottom_at": "near k = (0.17, 0.17, −0.5)", "valence_spin_splitting_meV": 0, "valence_spin_splitting_coefficient_α_eV_Å": 0, "conduction_spin_splitting_meV": 0, "conduction_spin_splitting_coefficient_α_eV_Å": 0}, "structure": {"cell": {"a": 7.038, "b": 21.792, "c": 9.084, "beta": 111.24}, "sites": [["Na", "8f", 0.1072, 0.1891, 0.458], ["Na", "8f", 0.1262, 0.4372, 0.4954], ["Th", "4e", 0, 0.7029, 0.25], ["Th", "4e", 0, 0.9271, 0.25], ["P", "8f", 0.1798, 0.3106, 0.1495], ["P", "8f", 0.186, 0.0658, 0.1247], ["O", "8f", 0.0238, 0.3109, 0.4915], ["O", "8f", 0.035, 0.0809, 0.482], ["O", "8f", 0.1425, 0.1945, 0.9137], ["O", "8f", 0.1986, 0.2527, 0.2523], ["O", "8f", 0.2015, 0.0106, 0.233], ["O", "8f", 0.2088, 0.3687, 0.2491], ["O", "8f", 0.2219, 0.3785, 0.768], ["O", "8f", 0.2044, 0.4474, -0.0089]], "relaxed_in": "r²SCAN", "starting_structure": "a measured one from the Crystallography Open Database"}, "ground_state": {"method": "r²SCAN", "program": "dft", "energy_above_hull_meV_per_atom": 0, "magnetic_order": "none"}, "notes_on_the_results": {"notes": ["Without the coupling, neither edge is a threefold level that lies clear of the other bands, so no split-off energy is given.", "The remaining notes are on the crystal's structure and ground state.", "The ground state's band edges weren't searched for again with spin–orbit coupling, so its gap with that may be too wide."]}, "run_times": {"this_property": ["r²SCAN+SOC single point with band energies (52 atoms, 20 k-points, with a search for the band edges over many further k-points): 69 s on 16 vCPUs (AMD EPYC)."]}}